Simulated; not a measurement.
{"formula": "CoPdPt2O6", "space_group": "Cmmm", "property": "surface energy and band edges", "of": {"face": "(0 1 0)", "termination": "half a plane of CoPd, with 2 O at 1.27 Å beneath it as cut"}, "method": {"name": "r²SCAN+U (U = 2.3 eV on Co) on a slab", "program": "dft"}, "notes": ["The cut leaves half of one plane on each side, and a face that ends in a whole plane can have very different values.", "The cut breaks 17.9 Co–O (2.16 to 2.39 Å) and 8.9 Pd–O (1.97 Å) bonds per nm², for the two new faces together.", "In the slab, the orbitals that have a U started from the crystal's own filling. The free atoms were slightly shaken. The outer ions' other fillings weren't searched, and one may lie lower.", "The slab is bare and stoichiometric. A learned potential (PET-OMat) chose its cut and starting positions, from which r²SCAN+U relaxed it.", "The values leave out spin–orbit coupling.", "The remaining notes are on the crystal's structure and ground state.", "In our tests on oxides, the gap in r²SCAN with a U missed measured ones by 0.5 eV on average, and was about as often too wide as too narrow.", "r²SCAN+U can choose the wrong magnetic order, or give one to a crystal that really has none."], "caution": "Some of these results are doubtful; see the notes after them.", "values": {"surface_energy_J_per_m2": null, "ionisation_energy_eV": null, "electron_affinity_eV": null}, "structure": {"cell": {"a": 7.051, "b": 9.942, "c": 3.17}, "sites": [["Co", "2a", 0, 0, 0], ["Pd", "2b", 0.5, 0, 0], ["Pt", "4f", 0.25, 0.25, 0.5], ["O", "4j", 0, 0.1483, 0.5], ["O", "8p", 0.2131, 0.3721, 0]], "relaxed_in": "r²SCAN+U (U = 2.3 eV on Co)", "starting_structure": "a calculated one from the Open Quantum Materials Database", "slab": {"atoms": 60, "thickness_A": 14.9, "surface_cell": {"a": 6.34, "b": 7.05, "gamma": 90.0}}}, "ground_state": {"method": "r²SCAN+U", "program": "dft", "energy_above_hull_meV_per_atom": 0, "magnetic_order": "antiferromagnetic"}, "notes_on_the_results": {"notes": ["The slab, or the cell that it's set against, may not have kept the crystal's state of spins and orbitals, since the slab has under a quarter of that cell's gap. So its figures are unreliable, and none is given as a value."], "on_the_method": {"known_error": "None applies, since it gives no value."}}, "run_times": {"this_property": ["The learned potential PET-OMat, first guess at the structure, which DFT may not use (20 atoms): 6 s on 4 vCPUs (AMD EPYC).", "The learned potential PET-OMat, screening and relaxations of candidate slabs, 4 runs: from 69 s (at most 96 atoms, 1 face) to 4.6 min (at most 186 atoms, 4 faces) on 16 vCPUs, summing to 11 min.", "r²SCAN+U relaxation in a fixed cell, 8 runs (spin-polarised): from 57 s (20 atoms, 175 k-points, 5 steps) to 8.5 min (60 atoms, 16 k-points, cell with vacuum, 7 steps) on 16 vCPUs, summing to 30 min.", "r²SCAN+U single point, 12 runs (spin-polarised): from 12 s (20 atoms, 150 k-points) to 30 min (60 atoms, 81 k-points, cell with vacuum) on 16 vCPUs, summing to 70 min.", "r²SCAN+U single point with band energies (60 atoms, 25 k-points, bands at 20 k-points, spin-polarised, cell with vacuum): 4.7 min on 16 vCPUs (Intel Xeon).", "r²SCAN+U single point with band energies, 2 runs (20 atoms, bands at 1 k-point, spin-polarised): 22 s (75 k-points) and 25 s (45 k-points) on 4 vCPUs (Intel Xeon).", "HSE06 single point with band energies (20 atoms, 45 k-points, bands at 2 k-points, spin-polarised): 56 s on 16 vCPUs (Intel Xeon).", "HSE06 single point (40 atoms, 9 k-points, spin-polarised, cell with vacuum): 50 min on 16 vCPUs (Intel Xeon).", "Together these used 45 vCPU-hours.", "These runs were for 4 cuts of its faces together."]}}